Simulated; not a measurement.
{"material": "amorphous La₄₀Zr₃₁Ti₂₉ oxide", "nominal_atomic_percent": {"La": 14.29, "O": 64.29, "Ti": 10.36, "Zr": 11.07}, "how_its_cells_were_made": "The learned potential PET-MAD-S 1.6 cooled 6 melts of about 98 atoms (starting temperature 4000 to 4300 K) at 88 to 95 K/ps, with its pressure corrected to DFT's, to 45% of their starting temperature, and then to 300 K in a few ps. VASP, in r²SCAN+rVV10 without spin, then relaxed each glass's atoms and volume at 0 K. Springs kept the hot anions from pairing. So fast a quench leaves more disorder than a real glass has, and the composition may really crystallise or unmix.", "cells": 6, "density": {"method": "The volume that VASP's r²SCAN+rVV10 gave after the learned potential's quench.", "known_error": "It was 4% from the measured density (root mean square) in 45 oxide glasses and dense films.", "g_per_cm3": 5.5}, "thermal_conductivity": {"method": "Calculated by the harmonic theory of Allen and Feldman, in r²SCAN+rVV10 without spin, by our plane-wave PAW DFT code. That relaxed each cell's atoms again at its volume, to 0.003 eV/Å, and found its force constants by perturbation theory, at 500 eV and Γ. They were interpolated to 4×4×4 wavevectors, with the long-ranged forces of the Born charges. A mode's diffusivity sums its couplings to the others by the heat flux, and we gave that sum's delta function a Gaussian's standard deviation of 1 to 1.1 meV, which is four spacings of the lower half of the modes. The modes have Bose–Einstein statistics, and the structure is frozen at every temperature. Anharmonicity, the long free paths of sound waves, any electrons' heat and a film's interfaces are left out.", "known_error": "It usually reads low, and it failed its check on films. For about 55 bulk oxide glasses at room temperature, it gave a median 0.8 of the measured value, and 0.65 to 1.1 for eight in ten. About a quarter of those were measured as diffusivities, which we multiplied by our own heat capacities. For 19 oxide and nitride films the median was 0.8 too, but that range was 0.5 to 1.6, and it predicted the changes between one laboratory's films no better than assuming none. In–Zn and In–Ga–Zn oxides read 0.45 to 0.75, and no oxide of Hf or Zr could be checked. Other temperatures are nearly unchecked, and the cold values can be much lower still, as Si₃N₄'s was at 100 K.", "numerical_tests": "In tests on three to fourteen oxide cells each, other k-points, a higher cutoff or HSE06 moved the value at 300 K by under 2%. Twice the atoms moved Al₂O₃'s by 2%, and SiO₂'s by −1 ± 8%. VASP's force constants, with our own sum, agreed within 3% in two cells.", "cautions": ["Some of these results are doubtful; see the notes after them."], "at_300_k_w_per_m_k": 0.847, "its_standard_error_over_the_cells": 0.006, "by_cell_at_300_k_w_per_m_k": {"1": 0.844, "2": 0.847, "3": 0.841, "4": 0.829, "5": 0.846, "6": 0.874}, "thermal_diffusivity_at_300_k_mm2_per_s": 0.357, "by_temperature_w_per_m_k": {"100 K": 0.421, "150 K": 0.585, "200 K": 0.704, "250 K": 0.788, "300 K": 0.847, "400 K": 0.919, "500 K": 0.959, "600 K": 0.982}, "notes_on_the_results": {"cautions": ["In cells 2, 4 and 6, some interpolated modes away from Γ are imaginary, and are left out."]}}, "minimum_thermal_conductivity": {"method": "Cahill and Pohl's formula, for comparison, with the speeds of sound from Voigt's averages of VASP's r²SCAN+rVV10 elastic constants. For those a learned potential proposed how the ions follow a strain.", "known_error": "For about 75 oxides and nitrides, the value at 300 K was a median 1.0 times the measured one, and 0.7 to 1.6 for eight in ten. Such cells' Young's moduli average about a fifth under the measured ones, so the speeds are probably a tenth low.", "longitudinal_and_transverse_speeds_km_per_s": [5.19, 2.62], "at_300_k_w_per_m_k": 0.91, "at_high_temperature_w_per_m_k": 1.0}, "thermodynamics": {"method": "Our harmonic sums over the same r²SCAN+rVV10 modes of our DFT code, at constant volume.", "known_error": "They weren't checked against measurements. They leave out anharmonicity, expansion, the glass transition and the configurational entropy.", "heat_capacity_j_per_g_k": {"100 K": 0.184, "150 K": 0.276, "200 K": 0.345, "250 K": 0.395, "300 K": 0.431, "400 K": 0.475, "500 K": 0.5, "600 K": 0.514}, "vibrational_entropy_at_300_k_j_per_k_and_mole_of_atoms": 21.0, "zero_point_energy_mev_per_atom": 63.5}, "vibrations": {"method": "Our sums over the same harmonic r²SCAN+rVV10 modes and Allen–Feldman diffusivities of our DFT code, with the cells pooled. A participation ratio is 1 where all atoms share a mode's energy equally.", "known_error": "They weren't checked against measurements. In four cells of various glasses, VASP's wavenumbers agreed within about 5 cm⁻¹ (root mean square). So small a cell describes the lowest band poorly, and overstates a localised mode's participation ratio.", "columns": ["per cent of the modes", "their mean diffusivity in mm²/s", "per cent of the conductivity at 300 K", "their mean participation ratio at Γ", "per cent of the infrared intensity at Γ, by the Born charges of every cell"], "by_wavenumber_per_cm": {"0 to 50": [2.1, 0.856, 6.3, 0.17, 0.4], "50 to 100": [7.8, 0.499, 13.9, 0.21, 1.1], "100 to 150": [9.9, 0.413, 14.2, 0.29, 3.0], "150 to 200": [9.3, 0.366, 11.6, 0.41, 6.4], "200 to 250": [9.1, 0.315, 9.4, 0.44, 7.5], "250 to 300": [9.0, 0.304, 8.5, 0.43, 10.0], "300 to 350": [8.3, 0.305, 7.4, 0.41, 13.0], "350 to 400": [8.0, 0.298, 6.5, 0.38, 12.3], "400 to 450": [7.6, 0.306, 5.9, 0.36, 11.5], "450 to 500": [6.6, 0.296, 4.6, 0.33, 9.0], "500 to 550": [5.8, 0.301, 3.8, 0.31, 8.2], "550 to 600": [4.5, 0.321, 2.9, 0.3, 5.9], "600 to 650": [3.2, 0.341, 2.0, 0.31, 4.7], "650 to 700": [3.0, 0.301, 1.4, 0.27, 2.8], "700 to 750": [2.7, 0.266, 1.0, 0.22, 2.0], "750 to 800": [2.1, 0.17, 0.4, 0.13, 1.4], "800 to 850": [1.0, 0.109, 0.1, 0.06, 0.8], "850 to 900": [0.1, 0.041, 0.0, 0.04, 0.1]}}, "dielectric_response": {"method": "Perturbation theory in r²SCAN+rVV10 by our DFT code, on a shifted 2×2×2 mesh, with the ions' part from the harmonic modes at Γ. One soft mode can dominate that part in a cell, so these are medians over every cell.", "known_error": "These weren't themselves checked against measurements. In 356 oxide cells both constants were a median 2% above those of a method in VASP, whose static constant erred by about 25% against measured oxides. That one was 1.6 to 1.8 times too high for five of nine films with much La or Zr, and only 0.4 to 0.6 of the four highest measured constants, those of Nb₂O₅, SrTa₂O₆, LaLuO₃ and a bismuth borate.", "electronic_dielectric_constant": 4.65, "static_dielectric_constant": 27.9, "mean_born_charges_e": {"La": 4.32, "O": -2.58, "Ti": 4.59, "Zr": 5.09}}, "run_times": ["r²SCAN+rVV10 relaxation, perturbation theory with a field and Allen–Feldman sums in our DFT code, 6 runs (98 to 101 atoms): 379 to 731 s each on 16 vCPUs (AMD EPYC)."]}